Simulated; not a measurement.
{"material": "amorphous Si₈₂Ti₁₂Na₆ oxide", "family": "silicate glasses and oxynitrides", "design": {"base": "Si", "second": "Ti", "second_percent": 12, "third": "Na", "third_percent": 6, "fourth": null, "fourth_percent": 0, "nitrogen": 0}, "nominal_atomic_percent": {"Na": 2.06, "O": 65.64, "Si": 28.18, "Ti": 4.12}, "method": "One cell of this glass, which learned potentials quenched from the melt and DFT then relaxed. One cell's values scatter about the glass's. Springs kept the hot anions from pairing. So fast a quench leaves more disorder than a real glass has, and the composition may really crystallise or unmix. VASP then calculated the cells in r²SCAN+rVV10 at one k-point, without spin. A cell counts as relaxed if no force is over 0.15 eV/Å. A learned potential proposes how the ions follow a strain or a field, and directions in which it slides are pinned. That can leave one cell's modulus a fifth too high. The moduli are Voigt's averages, an upper bound. Neighbours are counted within 1.32 times the cation's usual distance to its three nearest anions, and their means are over the cations. The mean bond length averages each kind of bond's median. The formation energy is from the elements' crystals and molecules, whose runs had their own cutoff and k-meshes, with no correction. The electrons' responses are plain r²SCAN's. The spectrum is of independent electrons on a finer mesh, with the empty bands raised by HSE06's shift. Tauc's line is fitted where α is 30,000 to 100,000 per cm, and no gap is given where it ends well below the cells' lowest transitions. The index is at 633 nm, from ε∞ in a finite field, with that spectrum's dispersion.", "check_against_measurements": {"summary": "Against measurements on dense films and bulk glasses of oxides and oxynitrides, this method's mean error, and its root-mean-square error in a change, were: density 1% low and 5% (45 cases); Young's modulus 18% low and 21% (29 cases); index 1% high and 3% (34 cases); dielectric constant κ 3% low and 37% (76 cases); Tauc gap 13% low and 23% (31 cases, and 1 with no value). Over amorphous materials of all sorts, they were 1% high and 2% for 50 bond lengths, and 1% high and 13% for 53 coordination numbers. No formation energy or thermal conductivity was compared.", "properties": {"density": {"bar": "met", "least_change_taken_as_resolved": "12%"}, "Young's modulus": {"bar": "missed, with an error in a change of 21% (23% among films), against a bar of 11% and 64% for predicting no change", "least_change_taken_as_resolved": "26%"}, "refractive index": {"bar": "missed, with an error in a change of 4.1% among films, against a bar of 3.5% and 19% for predicting no change", "least_change_taken_as_resolved": "7%"}, "dielectric constant κ": {"bar": "missed, with an error in a change of 37% (45% among films), against a bar of 15% and 90% for predicting no change", "least_change_taken_as_resolved": "45%"}, "Tauc gap": {"bar": "missed, with an error in a change of 23%, against a bar of 9% and 39% for predicting no change", "least_change_taken_as_resolved": "26%"}, "mean bond length": {"bar": "missed, with an error in a change of 2.7% among films, against a bar of 2% and 22% for predicting no change", "least_change_taken_as_resolved": "4%"}, "mean coordination number": {"bar": "missed, with an error in a change of 13% (15% among films), against a bar of 10% and 69% for predicting no change", "least_change_taken_as_resolved": "17%"}}}, "atoms_in_the_cell": {"Na": 2, "O": 65, "Si": 28, "Ti": 4}, "density_g_per_cm3": 2.251, "youngs_modulus_gpa": 53.475, "mean_coordination": 4.147, "mean_bond_length_angstrom": 1.719, "formation_energy_ev_per_atom": -2.962, "bulk_modulus_gpa": 33.459, "shear_modulus_gpa": 21.674, "failures": [], "structure_from_the_learned_potential": {"cubic_cell_side_angstrom": 11.511, "positions_angstrom": {"Na": [[1.332, 8.488, 2.189], [9.512, 9.139, 4.795]], "O": [[2.107, 0.375, 3.606], [3.773, 1.787, 5.034], [6.708, 4.443, 11.095], [10.001, 2.299, 0.049], [7.127, 10.322, 9.895], [2.758, 4.126, 4.532], [3.27, 6.868, 2.219], [6.003, 0.452, 5.522], [6.695, 9.358, 1.027], [7.361, 5.2, 3.995], [10.743, 9.772, 9.16], [2.643, 4.473, 1.089], [7.809, 1.426, 7.076], [4.872, 0.126, 10.524], [4.789, 9.307, 9.342], [0.44, 2.821, 9.433], [2.656, 8.535, 4.217], [10.202, 1.958, 6.026], [5.735, 11.497, 8.045], [1.856, 6.825, 0.217], [7.128, 9.554, 5.669], [1.864, 8.491, 6.427], [1.238, 6.264, 4.93], [5.821, 5.098, 6.656], [4.654, 6.195, 4.36], [7.621, 2.062, 10.501], [9.452, 8.793, 11.194], [8.554, 0.091, 4.92], [4.232, 4.343, 8.624], [0.399, 0.593, 10.779], [0.458, 9.567, 0.052], [0.497, 3.848, 5.707], [4.443, 6.0, 11.503], [5.323, 2.436, 7.182], [1.587, 2.232, 1.739], [0.348, 11.465, 1.823], [4.628, 8.743, 6.057], [4.105, 6.931, 8.527], [8.654, 11.501, 0.376], [5.442, 3.837, 4.62], [7.833, 8.279, 3.1], [9.728, 11.085, 7.11], [2.618, 1.147, 9.54], [8.041, 6.167, 1.043], [4.028, 2.848, 2.658], [1.951, 5.673, 9.391], [11.51, 5.091, 11.104], [6.874, 3.831, 8.613], [5.137, 8.654, 3.115], [6.437, 8.066, 7.77], [0.37, 0.454, 8.247], [11.483, 1.92, 3.771], [11.495, 8.469, 4.268], [1.34, 1.353, 5.904], [5.852, 6.496, 2.083], [0.004, 7.47, 10.029], [3.686, 2.153, 0.191], [6.313, 7.244, 10.192], [2.577, 11.217, 0.285], [6.72, 10.698, 3.298], [9.12, 4.128, 9.794], [9.543, 0.632, 9.492], [6.674, 7.025, 5.379], [3.097, 10.819, 5.775], [2.525, 5.279, 6.928]], "Si": [[5.609, 10.7, 9.432], [0.952, 11.089, 0.366], [6.009, 5.412, 5.034], [0.967, 1.143, 2.756], [1.772, 4.881, 5.553], [7.578, 3.622, 10.019], [5.387, 7.825, 8.978], [6.588, 9.231, 2.635], [3.149, 9.203, 5.659], [3.012, 2.944, 1.43], [3.208, 5.582, 8.365], [7.049, 10.961, 4.847], [3.459, 0.778, 10.898], [8.958, 1.229, 10.89], [2.607, 0.693, 5.121], [0.951, 6.255, 10.509], [1.014, 1.315, 9.445], [6.192, 8.3, 6.193], [0.132, 2.303, 5.366], [6.201, 1.116, 6.991], [3.107, 5.995, 0.851], [9.088, 0.825, 6.281], [4.053, 3.184, 4.248], [1.252, 7.889, 4.975], [5.541, 3.945, 7.734], [10.907, 8.882, 10.492], [4.626, 7.102, 3.057], [10.469, 11.223, 8.536]], "Ti": [[7.991, 9.884, 11.389], [7.628, 6.451, 2.732], [10.688, 3.613, 10.505], [6.315, 6.106, 0.113]]}}, "structure_relaxed_by_dft": {"cubic_cell_side_angstrom": 11.504, "positions_angstrom": {"Na": [[1.33, 8.459, 2.188], [9.475, 9.124, 4.798]], "O": [[2.098, 0.381, 3.601], [3.77, 1.782, 5.031], [6.71, 4.435, 11.113], [10.01, 2.3, 0.057], [7.143, 10.331, 9.879], [2.744, 4.115, 4.523], [3.273, 6.87, 2.221], [5.989, 0.461, 5.503], [6.666, 9.357, 1.004], [7.35, 5.179, 3.994], [10.727, 9.755, 9.155], [2.661, 4.479, 1.075], [7.794, 1.411, 7.078], [4.874, 0.124, 10.512], [4.805, 9.287, 9.347], [0.429, 2.819, 9.404], [2.652, 8.531, 4.216], [10.196, 1.947, 6.042], [5.714, 11.472, 8.027], [1.866, 6.831, 0.212], [7.116, 9.558, 5.644], [1.856, 8.481, 6.432], [1.233, 6.262, 4.919], [5.829, 5.098, 6.661], [4.643, 6.187, 4.363], [7.621, 2.051, 10.51], [9.44, 8.771, 11.198], [8.549, 0.1, 4.905], [4.222, 4.331, 8.619], [0.399, 0.592, 10.766], [0.45, 9.561, 0.053], [0.494, 3.849, 5.725], [4.456, 6.027, 11.491], [5.314, 2.431, 7.179], [1.59, 2.247, 1.738], [0.338, 11.474, 1.817], [4.623, 8.734, 6.053], [4.118, 6.918, 8.523], [8.673, 11.479, 0.388], [5.428, 3.833, 4.638], [7.826, 8.3, 3.086], [9.71, 11.063, 7.102], [2.616, 1.144, 9.53], [8.045, 6.168, 1.066], [4.035, 2.857, 2.653], [1.95, 5.665, 9.385], [0.013, 5.08, 11.124], [6.86, 3.815, 8.625], [5.131, 8.662, 3.126], [6.444, 8.059, 7.751], [0.369, 0.439, 8.236], [11.476, 1.939, 3.774], [11.483, 8.477, 4.266], [1.335, 1.35, 5.904], [5.861, 6.517, 2.092], [0.002, 7.456, 10.021], [3.688, 2.155, 0.184], [6.343, 7.227, 10.178], [2.578, 11.211, 0.286], [6.709, 10.711, 3.275], [9.114, 4.121, 9.793], [9.539, 0.631, 9.487], [6.67, 7.026, 5.348], [3.088, 10.811, 5.776], [2.532, 5.287, 6.916]], "Si": [[5.617, 10.688, 9.426], [0.951, 11.083, 0.366], [6.004, 5.404, 5.034], [0.961, 1.157, 2.751], [1.767, 4.88, 5.549], [7.573, 3.61, 10.027], [5.403, 7.809, 8.97], [6.574, 9.241, 2.615], [3.142, 9.197, 5.664], [3.019, 2.949, 1.422], [3.208, 5.576, 8.359], [7.04, 10.97, 4.824], [3.461, 0.777, 10.886], [8.966, 1.223, 10.895], [2.601, 0.692, 5.117], [0.952, 6.246, 10.508], [1.01, 1.312, 9.428], [6.189, 8.299, 6.175], [0.129, 2.305, 5.373], [6.184, 1.106, 6.983], [3.119, 6.004, 0.848], [9.076, 0.818, 6.279], [4.047, 3.178, 4.246], [1.244, 7.887, 4.978], [5.537, 3.939, 7.735], [10.893, 8.867, 10.488], [4.625, 7.11, 3.067], [10.457, 11.206, 8.528]], "Ti": [[7.991, 9.879, 11.382], [7.631, 6.455, 2.755], [10.686, 3.611, 10.498], [6.325, 6.105, 0.12]]}}, "run_times": ["melt and quench on the learned potential PET-MAD-S 1.6 (with VASP's single points, to correct its pressure), 6 runs (99 atoms): 5,600 to 7,815 s each on 4 vCPUs (AMD EPYC).", "r²SCAN+rVV10 relaxation in VASP, 6 runs (99 atoms): 497 to 1,166 s each on 16 vCPUs (AMD EPYC, Intel Xeon).", "r²SCAN response to a field in VASP, 4 runs (99 atoms): 1,137 to 2,164 s each on 16 vCPUs (AMD EPYC, Intel Xeon).", "r²SCAN response to a field in VASP (again, by damped steps, as the Born charges had missed their sum rule), 2 runs (99 atoms): 1,230 to 1,497 s each on 16 vCPUs (Intel Xeon).", "r²SCAN+rVV10 force constants in VASP, 4 runs (99 atoms): 838 to 1,392 s each on 16 vCPUs (AMD EPYC, Intel Xeon).", "r²SCAN+rVV10 elastic constants in VASP, 6 runs (99 atoms): 1,364 to 3,191 s each on 16 vCPUs (AMD EPYC, Intel Xeon).", "HSE06 levels in VASP, 4 runs (99 atoms): 150 to 216 s each on 16 vCPUs (AMD EPYC).", "r²SCAN optical spectrum in VASP, 4 runs (99 atoms): 341 to 1,078 s each on 16 vCPUs (AMD EPYC, Intel Xeon)."]}